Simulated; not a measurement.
{"formula": "MgTiCu2", "space_group": "Fm-3m", "property": "relaxed structure and formation energy", "method": {"name": "r²SCAN", "program": "dft", "known_error": "On alloys and other crystals with few anions or none in our tests, it missed measured formation enthalpies by 0.05 eV per atom and volumes by 1.5% on average. Its competing phases and elements may have used any of our builds. Put on one zero, their energies agreed within 0.13 meV per atom in nine of ten, but about one magnetic run in fifty ended in another state."}, "notes": ["A learned potential took the relaxation's first steps, and DFT finished it. No distortion of lower symmetry was looked for, except any that an order of spins or orbitals brings, so the crystal may be unstable against one.", "The hull is built from a list of measured and predicted phases of these elements, in the same method. Most of those were relaxed by a learned potential and then loosely by DFT, which in a few left the potential's cell as it was.", "In our tests the cohesive energies of 22 transition metals missed by 0.4 eV per atom on average, and a compound carries its elements' errors in proportion.", "The states at the Fermi level are averaged over about 0.1 eV.", "The formation energy is relative to hcp Mg, ω-Ti (lower in r²SCAN than its usual form) and fcc Cu.", "Our list of phases has no other structure of this formula, so none was compared."], "values": {"formation_energy_eV_per_atom": -0.082, "energy_above_hull_meV_per_atom": 45, "cohesive_energy_eV_per_atom": 3.63, "band_gap_eV": 0.0, "states_at_fermi_level_per_eV_per_atom": 0.5, "unenhanced_sommerfeld_coefficient_mJ_per_K2_per_mol_of_atoms": 1.17, "density_g_per_cm3": 5.76, "volume_Å3_per_atom": 14.37, "magnetic_order": "none", "dimensions_of_bonding": 3, "is_polar": false, "nearest_neighbours_Å": {"Mg–Cu": 2.65, "Ti–Cu": 2.65}, "neighbours": {"Mg": "8 Cu at 2.65 Å and 6 Ti at 3.06 Å", "Ti": "8 Cu at 2.65 Å and 6 Mg at 3.06 Å", "Cu": "4 Mg at 2.65 Å, 4 Ti at 2.65 Å and 6 Cu at 3.06 Å"}, "lowest_mixture_of_other_formulas": [{"formula": "TiCu", "space_group": "P4/nmm", "share_of_atoms": 0.5, "formation_energy_eV_per_atom": -0.143, "structure_is_from": "the Materials Project"}, {"formula": "MgCu2", "space_group": "Fd-3m", "share_of_atoms": 0.25, "formation_energy_eV_per_atom": -0.126, "structure_is_from": "the Materials Project"}, {"formula": "Mg2Cu", "space_group": "Fddd", "share_of_atoms": 0.25, "formation_energy_eV_per_atom": -0.095, "structure_is_from": "the Materials Project"}], "energy_above_that_mixture_meV_per_atom": 45}, "structure": {"cell": {"a": 6.126}, "sites": [["Mg", "4a", 0, 0, 0], ["Ti", "4b", 0.5, 0.5, 0.5], ["Cu", "8c", 0.25, 0.25, 0.25]], "relaxed_in": "r²SCAN", "before_relaxation": {"source": "a calculated one from the Alexandria database", "space_group": "Fm-3m", "cell": {"a": 6.182}, "sites": [["Mg", "4a", 0, 0, 0], ["Ti", "4b", 0.5, 0.5, 0.5], ["Cu", "8c", 0.25, 0.25, 0.25]]}}, "notes_on_the_results": {"notes": ["The relaxed crystal is itself among the listed phases, one built by analogy with a form of TiCu₂Zn.", "No lower state came from starting with parallel or opposed spins."]}, "run_times": {"relaxation_and_ground_state": ["The learned potential PET-MAD, first guess at the structure, which DFT may not use (4 atoms): 16 s on 4 vCPUs (AMD EPYC).", "r²SCAN single point, 7 runs: from 4 s (4 atoms, 8×8×8 k-mesh, light settings) to 12 s (8 atoms, 256 k-points, spin-polarised, light settings) on 4 vCPUs, summing to 50 s.", "r²SCAN relaxation, 2 runs (4 atoms): 7 s (9×9×9 k-mesh, 2 steps) and 10 s (15×15×15 k-mesh, 4 steps) on 4 vCPUs.", "r²SCAN single point with band energies (4 atoms, 9×9×9 k-mesh, bands at 132 k-points): 7 s on 4 vCPUs (Intel Xeon).", "Together these used 6.0 vCPU-minutes."]}}